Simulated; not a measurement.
{"formula": "Rb4OTe", "space_group": "Cmcm", "property": "effective masses", "method": {"name": "r²SCAN+rVV10 without spin–orbit coupling or phonons, as the bare bands' conductivity masses, averaged over each edge's carriers at 300 K", "program": "The DFT code and BoltzTraP2 26.3.1", "known_error": "We have no test on bands as narrow as its holes', whose masses depend strongly on the functional, and whose real carriers often hop as small polarons, while in our tests the electrons' masses of 12 semiconductors were 8% off HSE06's."}, "notes": ["A carrier's mass is the harmonic mean over directions.", "The distance to the next band is the least at one k-point, among the states within 0.1 eV of the edge.", "A density-of-states mass gives the effective density of states at 300 K, and can lie under the conductivity mass where a band isn't parabolic.", "Coordinates of k are in the reciprocal axes of the conventional cell.", "The remaining notes are on the crystal's structure and ground state.", "The gap in r²SCAN+rVV10 is typically 20 to 30% too narrow, by our tests."], "structure": {"cell": {"a": 5.694, "b": 18.806, "c": 7.825}, "sites": [["Rb", "4a", 0, 0, 0], ["Rb", "4c", 0, 0.4202, 0.25], ["Rb", "8f", 0, 0.1915, 0.501], ["O", "4c", 0, 0.8952, 0.25], ["Te", "4c", 0, 0.6225, 0.25]], "relaxed_in": "r²SCAN+rVV10", "starting_structure": "a calculated one from the Alexandria database"}, "values": {"electron_mass_mₑ": 0.32, "electron_masses_by_direction_mₑ": {"along b": 0.31, "along c": 0.31, "along a": 0.35}, "electron_density_of_states_mass_mₑ": 0.31, "effective_density_of_conduction_states_at_300_K_per_cm3": 4.4e+18, "conduction_bottom_at": "Γ", "distance_to_the_next_conduction_band_eV": 0.9, "hole_mass_mₑ": 8.9, "hole_masses_by_direction_mₑ": {"along c": 4.2, "along a": 15, "along b": 32}, "hole_density_of_states_mass_mₑ": 7.3, "effective_density_of_valence_states_at_300_K_per_cm3": 4.9e+20, "valence_top_at": "zone-boundary point k = (0, 1, 0)", "distance_to_the_next_valence_band_eV": 0.0}, "ground_state": {"method": "r²SCAN+rVV10", "program": "dft", "energy_above_hull_meV_per_atom": 19, "magnetic_order": "none"}, "run_times": {"this_property": ["r²SCAN+rVV10 single point with band energies, 6 runs (12 atoms, 24 k-points): from 7 s (bands at 34 k-points) to 13 s (bands at 320 k-points) on 16 vCPUs, summing to 57 s.", "BoltzTraP2, band interpolation and Boltzmann transport (12 atoms, 7 bands, 299 irreducible k-points): 11 s on 4 vCPUs (Intel Xeon).", "Together these used 16 vCPU-minutes."]}}